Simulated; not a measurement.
{"formula": "Ac(OH)2Br", "space_group": "P2_1/m", "property": "spin–orbit splittings at the band edges", "method": {"name": "r²SCAN with spin–orbit coupling", "program": "dft", "known_error": "In our tests on 11 semiconductors with no atom heavier than tellurium, r²SCAN's split-off energies were typically 5% under the measured ones (in Carrier and Wei, arXiv:cond-mat/0403409), while its gaps are usually too narrow, and its spin splittings have had only one test against measurement (Sakano et al., arXiv:1205.3005)."}, "notes": ["The bands, and so the gap, were made self-consistent with spin–orbit coupling, with no atom moved.", "The crystal has an inversion, which with time reversal keeps every level twofold, so no band's spins are split.", "The remaining notes are on the crystal's structure and ground state.", "The gap in r²SCAN is typically 20 to 30% too narrow, by our tests.", "With spin–orbit coupling a gap in r²SCAN is usually too narrow, so it needn't be nearer the real one than the gap without."], "caution": "Some of these results are doubtful; see the notes after them.", "structure": {"cell": {"a": 6.584, "b": 4.197, "c": 7.353, "beta": 113.93}, "sites": [["Ac", "2e", 0.1876, 0.25, 0.371], ["O", "2e", 0.0731, 0.25, 0.6621], ["O", "2e", 0.604, 0.25, 0.4255], ["H", "2e", 0.1936, 0.25, 0.7928], ["H", "2e", 0.6054, 0.25, 0.2946], ["Br", "2e", 0.7301, 0.25, 0.9427]], "relaxed_in": "r²SCAN", "starting_structure": "a guess, made by putting other elements into another crystal's structure, and relaxing or resizing it with learned potentials"}, "values": {"r²SCAN_gap_without_the_coupling_eV": 5.17, "r²SCAN_gap_with_the_coupling_eV": 5.01, "valence_top_at": "Γ", "conduction_bottom_at": "Γ", "valence_spin_splitting_meV": 0, "valence_spin_splitting_coefficient_α_eV_Å": 0, "conduction_spin_splitting_meV": 0, "conduction_spin_splitting_coefficient_α_eV_Å": 0}, "ground_state": {"method": "r²SCAN", "program": "dft", "energy_above_hull_meV_per_atom": 0, "magnetic_order": "none"}, "notes_on_the_results": {"notes": ["Without the coupling, the valence edge at Γ has three levels within 714 meV. With it, the second pair of levels there lies 248 meV lower than the first, and the third 966 meV lower. The closest fit to one threefold level has a split-off energy of 513 meV. That doesn't count as a value, since levels so far apart may be unrelated, and fit by chance.", "Without the coupling, the conduction edge isn't a threefold level that lies clear of the other bands, so it gets no split-off energy."]}, "run_times": {"this_property": ["r²SCAN+SOC single point with band energies (12 atoms, 48 k-points, with a search for the band edges over many further k-points): 68 s on 16 vCPUs (AMD EPYC)."]}}